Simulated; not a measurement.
{"formula": "Ni12Al3Si", "space_group": "P4/mmm", "property": "relaxed structure and formation energy", "method": {"name": "r²SCAN", "program": "dft", "known_error": "On magnetic metals in our tests, it missed measured formation enthalpies by 0.08 eV per atom and volumes by 2% on average. Its competing phases and elements may have used any of our builds. Put on one zero, their energies agreed within 0.13 meV per atom in nine of ten, but about one magnetic run in fifty ended in another state."}, "notes": ["A learned potential took the relaxation's first steps, and DFT finished it. No distortion of lower symmetry was looked for, except any that an order of spins or orbitals brings, so the crystal may be unstable against one.", "The hull is built from a list of measured and predicted phases of these elements, in the same method. Most of those were relaxed by a learned potential and then loosely by DFT, which in a few left the potential's cell as it was.", "In our tests the cohesive energies of 22 transition metals missed by 0.4 eV per atom on average, and a compound carries its elements' errors in proportion.", "The states at the Fermi level are averaged over about 0.1 eV.", "A label such as Ni1 counts that element's sites, in the structure's order.", "The formation energy is relative to ferromagnetic fcc Ni, fcc Al and diamond Si.", "Our list of phases has no other structure of this formula, so none was compared."], "caution": "Some of these results are doubtful; see the notes after them.", "structure": {"cell": {"a": 3.511, "c": 14.048}, "sites": [["Ni", "1a", 0, 0, 0], ["Ni", "1b", 0, 0, 0.5], ["Ni", "2g", 0, 0, 0.2532], ["Ni", "4i", 0, 0.5, 0.1261], ["Ni", "4i", 0, 0.5, 0.3797], ["Al", "1c", 0.5, 0.5, 0], ["Al", "2h", 0.5, 0.5, 0.2518], ["Si", "1d", 0.5, 0.5, 0.5]], "relaxed_in": "r²SCAN", "before_relaxation": {"source": "a calculated one from the Alexandria database", "space_group": "P4/mmm", "cell": {"a": 3.551, "c": 14.196}, "sites": [["Ni", "1a", 0, 0, 0], ["Ni", "1b", 0, 0, 0.5], ["Ni", "2g", 0, 0, 0.2531], ["Ni", "4i", 0, 0.5, 0.1259], ["Ni", "4i", 0, 0.5, 0.3798], ["Al", "1c", 0.5, 0.5, 0], ["Al", "2h", 0.5, 0.5, 0.2516], ["Si", "1d", 0.5, 0.5, 0.5]]}}, "values": {"formation_energy_eV_per_atom": -0.426, "energy_above_hull_meV_per_atom": 2, "cohesive_energy_eV_per_atom": 4.88, "band_gap_eV": 0.0, "states_at_fermi_level_per_eV_per_atom": 0.6, "unenhanced_sommerfeld_coefficient_mJ_per_K2_per_mol_of_atoms": 1.42, "density_g_per_cm3": 7.8, "volume_Å3_per_atom": 10.82, "magnetic_order": "ferromagnetic", "kind_of_order_is_decided_in_this_method": true, "net_moment_μB_per_formula_unit": 3.04, "dimensions_of_bonding": 3, "is_polar": false, "nearest_neighbours_Å": {"Ni–Ni": 2.44, "Ni–Si": 2.44, "Ni–Al": 2.48}, "neighbours": {"Ni1, Ni3 and Ni4": "4 Al at 2.48 to 2.49 Å and 8 Ni at 2.48 to 2.50 Å [cuboctahedron]", "Ni2": "8 Ni at 2.44 Å and 4 Si at 2.48 Å [cuboctahedron]", "Ni5": "8 Ni (2 at 2.44, 4 at 2.48 and 2 at 2.50 Å), 2 Si at 2.44 Å and 2 Al at 2.51 Å [cuboctahedron]", "Al1 and Al2": "12 Ni at 2.48 to 2.51 Å [cuboctahedron]", "Si": "12 Ni (8 at 2.44 and 4 at 2.48 Å) [cuboctahedron]"}, "shortest_distances_of_other_pairs_Å": {"Al–Si": 3.49, "Al–Al": 3.51, "Si–Si": 3.51}, "lowest_mixture_of_other_formulas": [{"formula": "Ni3Al", "space_group": "Pm-3m", "share_of_atoms": 0.5, "formation_energy_eV_per_atom": -0.424, "structure_is_from": "the Materials Project"}, {"formula": "Ni6AlSi", "space_group": "P4/mmm", "share_of_atoms": 0.5, "formation_energy_eV_per_atom": -0.431, "structure_is_from": "the Materials Project"}], "energy_above_that_mixture_meV_per_atom": 2}, "notes_on_the_results": {"notes": ["The relaxed crystal is itself among the listed phases, one from Alexandria.", "DFT often gives a metal weak moments that the real one lacks, so this one's may not be real."]}, "run_times": {"relaxation_and_ground_state": ["The learned potential PET-OMat, first guess at the structure, which DFT may not use (16 atoms): 14 s on 4 vCPUs (AMD EPYC).", "r²SCAN single point, 10 runs (16 atoms): from 12 s (196 k-points, light settings) to 30 s (196 k-points, spin-polarised, light settings) on 4 vCPUs (AMD EPYC), summing to 3.9 min.", "r²SCAN single point, 3 runs (16 atoms): from 16 s (196 k-points, spin-polarised, light settings) to 45 s (1,200 k-points, spin-polarised) on 16 vCPUs (AMD EPYC), summing to 79 s.", "r²SCAN relaxation (16 atoms, 256 k-points, spin-polarised, 5 steps): 21 s on 16 vCPUs (AMD EPYC).", "r²SCAN single point with band energies (16 atoms, 1,200 k-points, bands at 141 k-points, spin-polarised): 51 s on 16 vCPUs (AMD EPYC).", "Together these used 57 vCPU-minutes."]}}